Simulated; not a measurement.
{"formula": "Ca2Ta2O7", "space_group": "C2", "property": "relaxed structure and ground state", "method": {"name": "revPBE+D3", "program": "dft", "in_general": "The crystal is relaxed with density functional theory in a plane-wave PAW code, using revPBE+D3, with spin. That is revPBE, a GGA functional, with the D3(BJ) correction for dispersion forces. DFT starts from a learned potential's guess (PET-MAD or PET-OMat) where that lies near the starting structure, and from the starting structure too where the guess goes far. A few collinear magnetic orders are tried wherever a moment survives, and the relaxation keeps the starting symmetry unless such an order lowers it. All this is at 0 K, for perfectly ordered crystals, without zero-point energy, spin–orbit coupling or a Hubbard U."}, "structure": {"cell": {"a": 12.753, "b": 7.399, "c": 42.534, "beta": 95.67}, "sites": [["Ca", "2a", 0, 0, 0], ["Ca", "2b", 0, 0.0192, 0.5], ["Ca", "4c", 0.0275, 0.2977, 0.3562], ["Ca", "4c", 0.0705, 0.7928, 0.9267], ["Ca", "4c", 0.074, 0.0324, 0.7151], ["Ca", "4c", 0.0992, 0.753, 0.5689], ["Ca", "4c", 0.1019, 0.2644, 0.5714], ["Ca", "4c", 0.1241, 0.5142, 0.8599], ["Ca", "4c", 0.1281, 0.2805, 0.1397], ["Ca", "4c", 0.123, 0.7897, 0.1429], ["Ca", "4c", 0.153, 0.5174, 0.4272], ["Ca", "4c", 0.1747, 0.7711, 0.2878], ["Ca", "4c", 0.1838, 0.2708, 0.7879], ["Ca", "4c", 0.1932, 0.2644, 0.2918], ["Ca", "4c", 0.2467, 0.2419, 0.0029], ["Ta", "2a", 0, 0.5447, 0], ["Ta", "2b", 0, 0.5132, 0.5], ["Ta", "4c", 0.0361, 0.7746, 0.3559], ["Ta", "4c", 0.0621, 0.266, 0.9309], ["Ta", "4c", 0.0605, 0.5285, 0.2104], ["Ta", "4c", 0.0661, 0.0273, 0.2188], ["Ta", "4c", 0.0703, 0.5003, 0.7166], ["Ta", "4c", 0.117, 0.0195, 0.8554], ["Ta", "4c", 0.1296, 0.0354, 0.428], ["Ta", "4c", 0.1873, 0.7777, 0.7839], ["Ta", "4c", 0.1888, 0.0129, 0.0704], ["Ta", "4c", 0.1875, 0.5162, 0.0717], ["Ta", "4c", 0.2114, 0.0195, 0.6416], ["Ta", "4c", 0.2122, 0.5221, 0.6408], ["Ta", "4c", 0.2478, 0.7689, 0.4981], ["O", "4c", 0.002, 0.7064, 0.3119], ["O", "4c", 0.0046, 0.5142, 0.4532], ["O", "4c", 0.0037, 0.0146, 0.4494], ["O", "4c", 0.0158, 0.3098, 0.3041], ["O", "4c", 0.0185, 0.0292, 0.1702], ["O", "4c", 0.0191, 0.2788, 0.2164], ["O", "4c", 0.0359, 0.0611, 0.0624], ["O", "4c", 0.0429, 0.5682, 0.2578], ["O", "4c", 0.0567, 0.422, 0.0854], ["O", "4c", 0.0563, 0.1891, 0.8851], ["O", "4c", 0.0587, 0.7977, 0.8748], ["O", "4c", 0.0593, 0.9803, 0.6491], ["O", "4c", 0.061, 0.3255, 0.9755], ["O", "4c", 0.0619, 0.5151, 0.1651], ["O", "4c", 0.0648, 0.7279, 0.9769], ["O", "4c", 0.0652, 0.5982, 0.6284], ["O", "4c", 0.0674, 0.241, 0.4061], ["O", "4c", 0.0717, 0.8292, 0.4018], ["O", "4c", 0.0813, 0.9744, 0.7735], ["O", "4c", 0.0923, 0.5818, 0.7968], ["O", "4c", 0.1014, 0.0258, 0.2639], ["O", "4c", 0.1026, 0.3114, 0.5082], ["O", "4c", 0.1018, 0.7185, 0.5071], ["O", "4c", 0.118, 0.7799, 0.2103], ["O", "4c", 0.1375, 0.5213, 0.0258], ["O", "4c", 0.1389, 0.7593, 0.0797], ["O", "4c", 0.1402, 0.5724, 0.3636], ["O", "4c", 0.1482, 0.9299, 0.3421], ["O", "4c", 0.1552, 0.4642, 0.9212], ["O", "4c", 0.1598, 0.2711, 0.6338], ["O", "4c", 0.1584, 0.3135, 0.7364], ["O", "4c", 0.1609, 0.7138, 0.7383], ["O", "4c", 0.1745, 0.0895, 0.9428], ["O", "4c", 0.1805, 0.5162, 0.6857], ["O", "4c", 0.1845, 0.9724, 0.0242], ["O", "4c", 0.1886, 0.2372, 0.8397], ["O", "4c", 0.1873, 0.9863, 0.5954], ["O", "4c", 0.1962, 0.8544, 0.8287], ["O", "4c", 0.1962, 0.0422, 0.1174], ["O", "4c", 0.2034, 0.0992, 0.206], ["O", "4c", 0.208, 0.46, 0.2253], ["O", "4c", 0.2112, 0.2076, 0.4562], ["O", "4c", 0.2098, 0.8204, 0.4534], ["O", "4c", 0.2266, 0.0149, 0.5141], ["O", "4c", 0.2324, 0.0384, 0.689], ["O", "4c", 0.2317, 0.2671, 0.3511], ["O", "4c", 0.2342, 0.5318, 0.5956], ["O", "4c", 0.2352, 0.2609, 0.0619], ["O", "4c", 0.2497, 0.4855, 0.1145]], "relaxed_in": "revPBE+D3", "starting_structure": "a measured one from the Crystallography Open Database", "before_relaxation": {"space_group": "C2", "cell": {"a": 12.726, "b": 7.38, "c": 42.358, "beta": 95.77}, "sites": [["Ca", "2a", 0, 0, 0], ["Ca", "2b", 0, 0.017, 0.5], ["Ca", "4c", 0.0329, 0.277, 0.3564], ["Ca", "4c", 0.0643, 0.768, 0.9269], ["Ca", "4c", 0.0737, 0.0261, 0.7142], ["Ca", "4c", 0.1011, 0.7537, 0.5693], ["Ca", "4c", 0.1043, 0.267, 0.5716], ["Ca", "4c", 0.1237, 0.515, 0.8587], ["Ca", "4c", 0.1274, 0.2707, 0.1422], ["Ca", "4c", 0.1275, 0.7757, 0.1409], ["Ca", "4c", 0.1521, 0.5176, 0.4274], ["Ca", "4c", 0.1764, 0.7809, 0.2878], ["Ca", "4c", 0.1838, 0.267, 0.7875], ["Ca", "4c", 0.1858, 0.2807, 0.2889], ["Ca", "4c", 0.2469, 0.2422, 0.0023], ["Ta", "2a", 0, 0.5389, 0], ["Ta", "2b", 0, 0.5151, 0.5], ["Ta", "4c", 0.0361, 0.7717, 0.3559], ["Ta", "4c", 0.0606, 0.2609, 0.9306], ["Ta", "4c", 0.0618, 0.5286, 0.2112], ["Ta", "4c", 0.0659, 0.0284, 0.2184], ["Ta", "4c", 0.0715, 0.5022, 0.7159], ["Ta", "4c", 0.1174, 0.017, 0.8559], ["Ta", "4c", 0.1305, 0.0341, 0.4284], ["Ta", "4c", 0.186, 0.776, 0.7839], ["Ta", "4c", 0.1892, 0.0075, 0.0707], ["Ta", "4c", 0.1894, 0.508, 0.0717], ["Ta", "4c", 0.2112, 0.021, 0.642], ["Ta", "4c", 0.2126, 0.523, 0.641], ["Ta", "4c", 0.2482, 0.7679, 0.4982], ["O", "4c", 0.0022, 0.713, 0.3122], ["O", "4c", 0.003, 0.517, 0.4538], ["O", "4c", 0.0062, 0.009, 0.4492], ["O", "4c", 0.0145, 0.316, 0.3046], ["O", "4c", 0.0176, 0.024, 0.1706], ["O", "4c", 0.0185, 0.282, 0.2163], ["O", "4c", 0.0361, 0.057, 0.0629], ["O", "4c", 0.044, 0.562, 0.2583], ["O", "4c", 0.0546, 0.426, 0.0843], ["O", "4c", 0.0563, 0.188, 0.8849], ["O", "4c", 0.0585, 0.8, 0.875], ["O", "4c", 0.0595, 0.983, 0.6489], ["O", "4c", 0.0603, 0.323, 0.9753], ["O", "4c", 0.0627, 0.512, 0.1662], ["O", "4c", 0.0661, 0.723, 0.9772], ["O", "4c", 0.0674, 0.603, 0.628], ["O", "4c", 0.0701, 0.24, 0.4066], ["O", "4c", 0.0728, 0.836, 0.402], ["O", "4c", 0.0803, 0.973, 0.7738], ["O", "4c", 0.0926, 0.579, 0.7965], ["O", "4c", 0.1, 0.034, 0.2633], ["O", "4c", 0.1004, 0.313, 0.5069], ["O", "4c", 0.1031, 0.72, 0.5064], ["O", "4c", 0.1182, 0.781, 0.2124], ["O", "4c", 0.1364, 0.515, 0.0267], ["O", "4c", 0.1399, 0.759, 0.0788], ["O", "4c", 0.1408, 0.573, 0.3629], ["O", "4c", 0.1449, 0.937, 0.3429], ["O", "4c", 0.1563, 0.454, 0.9223], ["O", "4c", 0.1603, 0.274, 0.6346], ["O", "4c", 0.16, 0.322, 0.7363], ["O", "4c", 0.1611, 0.717, 0.7388], ["O", "4c", 0.1745, 0.091, 0.9425], ["O", "4c", 0.1815, 0.52, 0.6857], ["O", "4c", 0.1834, 0.974, 0.0248], ["O", "4c", 0.1865, 0.233, 0.8399], ["O", "4c", 0.1889, 0.991, 0.596], ["O", "4c", 0.1946, 0.851, 0.8291], ["O", "4c", 0.1969, 0.041, 0.1171], ["O", "4c", 0.2046, 0.101, 0.2053], ["O", "4c", 0.208, 0.458, 0.2259], ["O", "4c", 0.2142, 0.209, 0.4563], ["O", "4c", 0.2135, 0.819, 0.4537], ["O", "4c", 0.2274, 0.013, 0.5136], ["O", "4c", 0.2336, 0.042, 0.6888], ["O", "4c", 0.2345, 0.271, 0.3513], ["O", "4c", 0.2348, 0.532, 0.5962], ["O", "4c", 0.2377, 0.262, 0.0633], ["O", "4c", 0.2466, 0.492, 0.1156]]}}, "values": {"volume_Å3_per_atom": 12.97, "density_g_per_cm3": 6.45, "formation_energy_eV_per_atom": -3.001, "band_gap_eV": 3.43, "least_direct_gap_eV": 3.55, "magnetic_order": "none"}, "measured": ["The calculation began from the structure of COD 1526160 (Grey et al., Journal of Solid State Chemistry, 2001)."], "notes_on_the_results": {"notes": ["Relaxed Ca₂Ta₂O₇: space group C2, 154 atoms in the primitive cell, 12.97 Å³ per atom, 6.45 g/cm³", "Neighbours: Ca1, Ca5, Ca6, Ca7 and Ca11 have 8 O at 2.29 to 2.85 Å. Ca2 has 8 O (2 at 2.16, 4 at 2.53 to 2.58 and 2 at 2.89 Å, the nearest two 178° apart) [distorted CaO₈ hexagonal bipyramid]. Ca3 and Ca4 have 7 O (2 at 2.18 to 2.21 and 5 at 2.47 to 2.68 Å, the nearest two 167° apart) [1 more O at 3.20 to 3.21 Å]. Ca8 and Ca10 have 8 O at 2.37 to 3.09 Å [more O from 3.50 Å]. Ca9 and Ca12 have 7 O at 2.22 to 2.75 Å [more O from 3.18 Å]. Ca13 has 8 O (2 at 2.20 to 2.21 and 6 at 2.52 to 2.82 Å, the nearest two 173° apart) [CaO₈ hexagonal bipyramid]. Ca14 has 8 O (6 at 2.35 to 2.56 and 2 at 3.20 to 3.21 Å) [1 more O at 3.36 Å]. Ca15 has 8 O at 2.28 to 2.86 Å. Ta1, Ta2, Ta4, Ta5, Ta6, Ta8, Ta10, Ta11, Ta13 and Ta15 have 6 O at 1.91 to 2.12 Å [TaO₆ octahedron, uneven bonds, angles 80 to 102°]. Ta3, Ta12 and Ta14 have 6 O at 1.93 to 2.04 Å [TaO₆ octahedron, angles 84 to 99°]. Ta7 and Ta9 have 6 O at 1.91 to 2.13 Å [TaO₆ octahedron, uneven bonds, angles 80 to 112°]. O1, O5, O7, O10, O12, O13, O16, O18, O19, O20, O22, O23, O25, O26, O27, O29, O30, O33, O34, O42, O43, O46 and O47 have 2 Ta at 1.94 to 2.13 Å (132 to 148° apart) and 2 Ca at 2.47 to 2.86 Å. O2, O3, O4, O11, O14, O15, O21, O35, O36, O37, O39 and O45 have 1 Ta at 1.91 to 2.01 Å and 3 Ca at 2.16 to 2.50 Å. O6, O9, O28 and O40 have 2 Ta at 1.94 to 1.98 Å (138 to 146° apart) and 1 Ca at 2.58 to 2.82 Å. O8, O24, O38, O41 and O49 have 2 Ta at 1.93 to 2.07 Å (131 to 145° apart) and 2 Ca (1 at 2.49 to 2.77 and 1 at 2.87 to 3.21 Å). O17 and O31 have 1 Ta at 1.91 to 1.92 Å and 3 Ca (1 at 2.18 to 2.20 and 2 at 2.45 to 2.47 Å). O32 has 2 Ta at 1.99 and 2.11 Å (129° apart) and 2 Ca at 2.39 and 2.75 Å. O44 has 2 Ta at 1.97 and 1.98 Å (139° apart) and 2 Ca at 2.80 and 2.89 Å. O48 has 2 Ta at 1.97 and 2.04 Å (136° apart) and 2 Ca at 2.49 and 2.53 Å. The shortest Ca–Ta distance is 3.37 Å, Ca–Ca 3.61 Å and Ta–Ta 3.65 Å.", "DFT ends in this structure both from the starting structure and from a learned potential's guess.", "Formation energy: −3.001 eV per atom, from fcc Ca (space group Fm-3m), bcc Ta (space group Im-3m) and O₂ molecules.", "Magnetism: no moments survive from a start with parallel spins.", "Band gap (revPBE+D3): 3.43 eV, indirect, from the zone-boundary point k = (1, 0, 0) to Γ. The least direct gap is 3.55 eV, at Γ. Here k is in the reciprocal axes of the conventional cell."]}, "run_times": {"this_calculation": ["The learned potential PET-MAD, first guess at the structure, which DFT may not use (154 atoms): 81 s on 4 vCPUs (Intel Xeon).", "revPBE+D3 single point, 3 runs (154 atoms): from 1.8 min (25 k-points) to 2.2 min (9 k-points, spin-polarised) on 16 vCPUs, summing to 6.1 min.", "revPBE+D3 relaxation, 2 runs (154 atoms, 9 k-points): 2.5 min (9 steps) and 3.3 min (14 steps) on 16 vCPUs (AMD EPYC).", "revPBE+D3 single point with band energies, 2 runs (154 atoms, 9 k-points): 3.5 min (bands at 20 k-points) and 6.4 min (bands at 24 k-points) on 16 vCPUs.", "s-dftd3, D3 dispersion energies at several volumes (154 atoms): 1 s on 4 vCPUs (Intel Xeon).", "Together these used 5.9 vCPU-hours."]}}